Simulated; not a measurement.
{"formula": "GdNbO4", "space_group": "I4_1/a", "property": "surface energy and band edges", "of": {"face": "(1 1 2)", "termination": "O, with 2 O at 1.08 Å beneath it as cut"}, "method": {"name": "r²SCAN on a slab, with HSE06 for the band edges that are marked so", "program": "dft", "known_error": "Magnets with a gap are untested, and on ten faces of other crystals ionisation energies were on average 0.8 eV too low in r²SCAN and 0.4 eV off in HSE06, and up to 1.7 and 1.1 too low."}, "notes": ["The slab was started in the crystal's magnetic order, and no other was tried at the face.", "The band edges are the crystal's own, and leave out the face's states in the gap.", "The moments are sizes, for each element's outermost atoms, however deep those lie. Each is within a sphere whose radius is about 0.4 of its atom's shortest bond, so a change in that bond at the face changes the value by that alone.", "The cut isn't flat, but goes round some atoms.", "The cut breaks 16.1 Gd–O (2.38 to 2.41 Å) bonds per nm², for the two new faces together.", "The slab's atoms weren't shaken in DFT, so any distortion that orders the orbitals at the face may have been missed. In our tests with a U on six faces whose ions have a choice of orbitals, shaking lowered two surface energies, by 12 and 23%.", "The slab is bare and stoichiometric. A learned potential (PET-OMat, with Tb for Gd) chose its cut and starting positions, from which r²SCAN relaxed it, with its middle held. A reconstruction may have been missed.", "The remaining notes are on the crystal's structure and ground state.", "In a wide-gap oxide of Ti, V, Nb, Ta, Mo or W, the gap in r²SCAN is typically 0 to 15% below the measured edge of absorption, by our tests.", "r²SCAN can choose the wrong magnetic order, or give one to a crystal that really has none."], "structure": {"origin_choice": 2, "cell": {"a": 5.25, "c": 11.139}, "sites": [["Gd", "4a", 0, 0.25, 0.125], ["Nb", "4b", 0, 0.25, 0.625], ["O", "16f", 0.1732, -0.0018, 0.2863]], "relaxed_in": "r²SCAN", "starting_structure": "a calculated one from the Open Quantum Materials Database", "slab": {"atoms": 72, "thickness_A": 18.5, "surface_cell": {"a": 6.69, "b": 7.42, "gamma": 90.0}}}, "values": {"surface_energy_J_per_m2": 1.15, "ionisation_energy_eV": 7.64, "electron_affinity_eV": 3.23, "ionisation_energy_hse06_eV": 8.38, "electron_affinity_hse06_eV": 2.84, "gap_at_face_eV": 4.1, "filled_surface_states_above_valence_top_eV": 0.31, "tensile_surface_stress_averaged_over_directions_N_per_m": 1.0, "outer_atoms_move_out_from_slab_middle_A": {"O": -0.11}, "moment_within_spheres_of_topmost_atoms_μB": {"Gd": 6.83}, "their_moment_within_spheres_in_the_crystal_μB": {"Gd": 6.89}}, "ground_state": {"method": "r²SCAN", "program": "dft", "energy_above_hull_meV_per_atom": 0, "magnetic_order": "antiferromagnetic"}, "run_times": {"this_property": ["The learned potential PET-OMat, first guess at the structure, which DFT may not use (12 atoms): 11 s on 4 vCPUs (AMD EPYC).", "The learned potential PET-OMat, screening and relaxations of candidate slabs, 3 runs (at most 96 atoms): from 71 s (1 face) to 6.9 min (13 faces) on 16 vCPUs (AMD EPYC), summing to 11 min.", "r²SCAN relaxation in a fixed cell, 6 runs (spin-polarised, cell with vacuum): from 34 s (24 atoms, 16 k-points, 6 steps) to 2.3 min (72 atoms, 9 k-points, 7 steps) on 16 vCPUs (AMD EPYC), summing to 8.8 min.", "r²SCAN single point, 8 runs (spin-polarised, cell with vacuum): from 19 s (24 atoms, 16 k-points) to 76 s (72 atoms, 9 k-points) on 16 vCPUs (AMD EPYC), summing to 4.8 min.", "r²SCAN single point, 4 runs (spin-polarised): from 24 s (12 atoms, 72 k-points) to 39 s (24 atoms, 9 k-points, cell with vacuum) on 4 vCPUs (AMD EPYC), summing to 2.1 min.", "r²SCAN single point with band energies, 3 runs (spin-polarised, cell with vacuum): from 75 s (36 atoms, 16 k-points, bands at 38 k-points) to 2.9 min (72 atoms, 9 k-points, bands at 20 k-points) on 16 vCPUs (AMD EPYC), summing to 6.4 min.", "r²SCAN single point with band energies, 2 runs (12 atoms, bands at 1 k-point, spin-polarised): 12 s (32 k-points) and 14 s (4×4×4 k-mesh) on 4 vCPUs (AMD EPYC).", "HSE06 single point with band energies (12 atoms, 32 k-points, bands at 3 k-points, spin-polarised): 27 s on 16 vCPUs (AMD EPYC).", "HSE06 single point, 3 runs (spin-polarised, cell with vacuum): from 55 s (24 atoms, 9 k-points) to 2.3 min (48 atoms, 4 k-points) on 16 vCPUs (AMD EPYC), summing to 4.8 min.", "Together these used 9.8 vCPU-hours.", "These runs were for 3 cuts of its faces together."]}}